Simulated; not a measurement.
{"formula": "SrPtSi", "space_group": "P2_13", "property": "electron–phonon coupling and superconductivity", "method": {"name": "Harmonic phonons and their coupling to the electrons by linear response in r²SCAN, without spin–orbit coupling, and then the isotropic Eliashberg equations, with an assumed μ* of 0.13, the conventional value (arXiv:cond-mat/9604124), which we take at the phonons' root mean square energy", "program": "dft", "known_error": "In our tests on 39 superconductors it gave 0.3 to 5.5 times the measured transition temperature, and typically 1.3 times, on 20 its λ was typically 1.5 times the value inferred from experiment, and a few metals that hardly superconduct, or don't, got transitions of up to 12 K."}, "notes": ["The mesh of phonons stands for a supercell 11 Å wide. The electrons' smearing of 0.4 eV, with which the phonons were calculated, can hide a weak charge-density wave. For the sums over the Fermi surface, the phonons and their coupling were interpolated onto a much denser mesh.", "With an eighth of the points on the mesh for the Fermi surface, λ comes out within 1%. The full mesh's density of states is within 3% of the converged one. The phonons' own mesh wasn't refined. At q = (0.5, 0, 0) and q = (0.5, 0.5, 0.5) in the reciprocal axes of the cell that is given, where a distortion would double the primitive cell, the phonons are merely interpolated, so an instability there could be missed.", "Spin–orbit coupling is left out, which may matter with Pt.", "A transition temperature of zero means that none was found down to 0.1 K."], "values": {"electron_phonon_coupling_lambda": 0.16, "lambda_by_the_element_that_moves": {"Sr": 0.04, "Pt": 0.06, "Si": 0.07}, "three_lowest_branches_share_of_lambda_percent": 17, "most_strongly_coupled_share_of_the_zone_that_gives_half_of_lambda_percent": 40, "superconducting_temperature_K": 0.0, "superconducting_temperature_at_other_mu_star_K": {"0.10": 0, "0.16": 0}, "superconducting_temperature_anisotropic_K": 0.0, "sommerfeld_coefficient_with_phonon_enhancement_mJ_per_K2_per_mol_of_formula_units": 1.4, "states_of_both_spins_at_fermi_level_per_eV_per_atom": 0.17, "plasma_energy_eV": 2.7, "root_mean_square_fermi_speed_1e6_m_per_s": 0.62, "coupling_weighted_logarithmic_mean_phonon_energy_meV": 16, "coupling_weighted_root_mean_square_phonon_energy_meV": 24, "lambda_times_mean_square_phonon_energy_meV2": 94, "phonon_energy_below_which_half_of_lambda_lies_meV": 15, "highest_phonon_energy_meV": 49}, "structure": {"cell": {"a": 6.51}, "sites": [["Sr", "4a", 0.1184, 0.1184, 0.1184], ["Pt", "4a", 0.8385, 0.8385, 0.8385], ["Si", "4a", 0.409, 0.409, 0.409]], "relaxed_in": "r²SCAN", "starting_structure": "a calculated one from the Materials Project"}, "ground_state": {"method": "r²SCAN", "program": "dft", "energy_above_hull_meV_per_atom": 0, "magnetic_order": "none"}, "run_times": {"this_property": ["r²SCAN single point, 2 runs (12 atoms): 5 s (32 k-points) and 23 s (432 k-points) on 4 vCPUs (AMD EPYC).", "r²SCAN relaxation (12 atoms, 128 k-points, 2 steps): 31 s on 4 vCPUs (Intel Xeon).", "r²SCAN DFPT electron–phonon coupling with its ground state, Boltzmann resistivity and Eliashberg equations (12 atoms, 108 k-points, 4-point q-mesh, 2,048-point fine k- and q-mesh): 36 min on 16 vCPUs (AMD EPYC).", "Together these used 9.6 vCPU-hours."]}}